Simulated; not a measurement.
{"formula": "KLi3GeO4", "space_group": "P-1", "property": "orbital make-up of the electronic states", "method": {"name": "r²SCAN, with Löwdin's projections of the states", "program": "our DFT code", "known_error": "In our tests on 61 crystals, our DFT code and VASP agreed within 0.05 eV on a centre and 1 point on a share nine times in ten, but another choice of orbitals often changes a share by 10 to 60% of itself, and typically moves a centre by 0.1 eV, or by 0.3 for an early metal's d and 0.7 for a metal's p."}, "notes": ["Our DFT code projects the states on free atoms' orbitals, made orthogonal by Löwdin's method, and our own script averages over energy, so counts and shares are approximate.", "A shell's centre is the mean energy of the middle 80% of its filled states, over all its element's atoms, and its marks are the means around their 10% and 90% points. Its count includes its share of the bonds, so a formally empty shell has one too.", "What a shell has below the lowest energy that is counted, as in the 2s bands of N, O and F, is left out, so its count can be short.", "Energies are from the valence-band top, and states are counted down to −12 eV, or −17 for K 3p and Ge 4s. A shell may have gaps between its marks, so its centre is a mean and needn't be a level. Weight in a distant band can pull a mark far out, and the centre too.", "The shares of the highest filled and the lowest empty state are means over any states that are degenerate with them. Those within 0.3 eV can differ, since a flatter band nearby can outweigh that state.", "The remaining notes are on the crystal's structure and ground state.", "The gap in r²SCAN is typically 20 to 30% too narrow, by our tests."], "caution": "Some of these results are doubtful; see the notes after them.", "values": {"filled_shells": {"K 3p": {"electrons_per_atom": 6.0, "centre_eV": -11.56, "lower_mark_eV": -11.9, "upper_mark_eV": -11.3}, "Ge 4s": {"electrons_per_atom": 0.5, "centre_eV": -5.88, "lower_mark_eV": -6.0, "upper_mark_eV": -5.8}, "Ge 4p": {"electrons_per_atom": 1.0, "centre_eV": -3.07, "lower_mark_eV": -3.4, "upper_mark_eV": -2.5}, "O 2p": {"electrons_per_atom": 5.2, "centre_eV": -1.39, "lower_mark_eV": -3.8, "upper_mark_eV": -0.3}}, "shares_within_0.3_eV_of_the_valence_band_top_percent": {"O 2p": 98, "the rest": 2}, "shares_within_0.3_eV_of_the_conduction_band_bottom_percent": {"O 2p": 13, "Ge 4s": 10, "Ge 4p": 1, "the rest": 76}, "shares_of_the_highest_filled_state_percent": {"O 2p": 99, "the rest": 1}, "shares_of_the_lowest_empty_state_percent": {"O 2p": 10, "Ge 4s": 9, "Ge 4p": 1, "the rest": 80}}, "structure": {"cell": {"a": 5.83, "b": 7.447, "c": 9.889, "alpha": 83.47, "beta": 76.48, "gamma": 79.65}, "sites": [["K", "2i", 0.0014, 0.3836, 0.3845], ["K", "2i", 0.0414, 0.1412, 0.128], ["Li", "2i", 0.1897, 0.4485, 0.8969], ["Li", "2i", 0.1959, 0.1755, 0.6465], ["Li", "2i", 0.1889, 0.9439, 0.3958], ["Li", "2i", 0.4305, 0.0478, 0.8761], ["Li", "2i", 0.4645, 0.5744, 0.3714], ["Li", "2i", 0.4763, 0.322, 0.1136], ["Ge", "2i", 0.1655, 0.7061, 0.1484], ["Ge", "2i", 0.4427, 0.7907, 0.6342], ["O", "2i", 0.1401, 0.2038, 0.8491], ["O", "2i", 0.1787, 0.7111, 0.3244], ["O", "2i", 0.19, 0.9352, 0.593], ["O", "2i", 0.1929, 0.4859, 0.0905], ["O", "2i", 0.3482, 0.6093, 0.7573], ["O", "2i", 0.363, 0.8376, 0.0343], ["O", "2i", 0.3813, 0.3265, 0.5093], ["O", "2i", 0.3934, 0.1037, 0.278]], "relaxed_in": "r²SCAN", "starting_structure": "a measured one from the Crystallography Open Database"}, "ground_state": {"method": "r²SCAN", "program": "our DFT code", "energy_above_hull_meV_per_atom": 0, "magnetic_order": "none"}, "notes_on_the_results": {"notes": ["The highest energy at which K 3p holds most of the states is −11.09 eV, and the next band begins 5.10 eV above that.", "The rest of the states lies in shells that aren't named, such as most elements' outer s, or in no orbital, as between the atoms. At the conduction-band bottom it is so large that the named shells are a poor description. Most metals' empty p shells aren't projected on, so their neighbours' counts and shares take in part of that weight."]}, "run_times": {"this_property": ["Our DFT code, r²SCAN single point with density of states (36 atoms, 60 k-points, 480-point k-mesh for the density of states): 86 s on 16 vCPUs (AMD EPYC)."]}}